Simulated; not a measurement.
{"title": "H• breaking the Si–Si chain bond of (*Si)(*SiH)₂SiH, on Si(110), with one H on each top Si atom", "sort": "a radical's attack on a chain bond", "process": "chemical etching, by neutral molecules or atoms in a vacuum, with no ions, light or solvent", "equation": "(*Si)(*SiH)₂SiH + H(g) → Si49–H85–Si58, with the radical bridging the two atoms whose bond has parted", "notation": "A star marks an atom that is bound to the rest of the solid, a dot a dangling bond, and (g) one molecule or atom in the gas.", "surface": "Si(110), with one H on each top Si atom.", "molecules": ["H, hydrogen atom"], "series": [{"series": "A radical breaks one of a surface atom's bonds (the etchant: H; the surface: Si(110), with one H on each top Si atom; the site: 1; the atom's end groups: H; the atom's bonds to the solid: 3; the atom that the radical attacks: the reacting one; the kind of bond: one to the solid)", "what_changes": "the bond", "here": "to *SiH (a chain bond)"}, {"series": "A radical breaks one of a surface atom's bonds (the etchant: H; the atom's end groups: H; the atom's bonds to the solid: 3; the atom that the radical attacks: the reacting one; the kind of bond: one to the solid)", "what_changes": "the surface and its site, and where an atom has unlike bonds the one that breaks", "here": "Si(110), with one H on each top Si atom; site 1; (*Si)(*SiH)₂SiH; bond to *SiH (a chain bond)"}, {"series": "A radical breaks one of a surface atom's bonds (the etchant: H; the surface: Si(110), with one H on each top Si atom; the site: 1; the atom's end groups at first: H; the atom that the radical attacks: the reacting one; the kind of bond: one to the solid; the earlier steps' gas: H₂)", "what_changes": "the number of earlier steps on that atom, and where an atom has unlike bonds the one that breaks", "here": "0, (*Si)(*SiH)₂SiH, bond to *SiH (a chain bond)"}], "method": {"slab": "The slab was cut from the bulk crystal, with 5 atomic layers and an H-capped back. The lowest layer and its H are held. For this record DFT relaxed all but the 24 held atoms of the slab's 84 (Si₆₀H₂₄), in a periodic cell of 11.53 by 10.87 Å at 90° (1.25 nm²) that is 25 Å high. The cell's sides and the held atoms' places were set beforehand, with our DFT code, another plane-wave PAW code.", "dft": "Plane-wave PAW DFT in VASP 6.6.1, with a cutoff of 500 eV, a 2×2 mesh of k-points shifted from Γ by 0.5 and 0.5 of a step, Gaussian smearing of 0.01 eV and a dipole correction. Each gas is one molecule in a box, at the same cutoff. The PAW datasets are VASP's H_GW and Si, whose projectors are applied in real space on slabs. Structures were converged on r²SCAN+rVV10's own forces, to 0.03 eV/Å unless a doubt says otherwise, by our optimiser, in which a learned potential only chooses the next point. Each energy is then a single point from a fresh start, with its total moment held at a whole number. Where a closed shell on a slab had orbitals that polarise easily, or a narrow gap, a start with opposed moments was tried too, and a triplet if that won, if the gap was narrow or, in r²SCAN+rVV10, if one atom had filled and empty levels close together. A molecule with a small gap was tried at other total moments. Other methods began from r²SCAN+rVV10's moments, and on a slab kept an open shell's total. The lowest state is given, and that search can miss a lower one. The values in HSE06-D3(BJ), rev-vdW-DF2 and RPBE are such single points on r²SCAN+rVV10's structures, and not those methods' own minima or saddles. RPBE has no dispersion term, so can put a state that dispersion binds, as it does a large adsorbed molecule, far too high. Short launches in RPBE start each run, seed its spins, and print the charges of r²SCAN+rVV10's orbitals, which they then hold still. Their energies and forces, of which VASP can warn, aren't used. HSE06's exact exchange is on VASP's coarser grid (PRECFOCK = Fast), which by an estimate puts about 1% of such cases off by 0.02 to 0.05 eV, or over 10% of a small value.", "search": "Paths were searched with the potential PET-MAD (PET-MAD-S 1.6, learned from r²SCAN without spin), with D3(BJ) added. From 2 choices of reacting atoms it relaxed 80 poses with the bonds half made, tried to climb from 8 of them to saddles, and drove the bonds from 10 other starts, and found 6 paths, repeats included. One of the lowest paths was then tried in DFT. A path, or another reaction altogether, may exist. Beside those counts, a second search from 29 new starts, with another learned potential, offered DFT no further path. Paths that begin after some other reaction were refused. That was so for 4 of the first search's tries, so another reaction may come first. Products with no other broken bond were also sought from every side of the bond. In a further try DFT led the etchant to the bond along 5 open lines, which PET-MAD had helped to choose. On a line, one of the etchant's atoms was held near points 0.2 Å apart while the rest relaxed roughly, and was then let go. Saddles were sought freely from the humps of any line that ended as asked. Of 5 starts, 1 gave the step's new bonds with no other change, and 4 took the etchant to another atom or bond. DFT then repeated 2 refused starts, from this try or the earlier searches, with the same step at any atom that is equivalent by symmetry now counting. That gave no whole path that could be used.", "zero_point_terms": "They are harmonic, from the vibrations of 11 atoms at and around the reacting bonds, with all the others held. DFT's are from central differences of 0.03 Å, which soften the turning of an X–H, so that a free H₂'s or HF's reads up to about 200i cm⁻¹. "}, "known_errors": ["For five abstractions of H from silanes and germane by H or Br atoms in the gas, whose measured activation energies are 0.03 to 0.22 eV, r²SCAN+rVV10 and HSE06-D3(BJ) gave no barrier, and CCSD(T) on r²SCAN+rVV10's paths was 67% too low, so all missed our mark. The highest step of one atom's removal didn't predict the measured activation energies of eight whole etches of Si and SiO₂, and missed our mark. Three of those, all by halogens or their atoms, had a stage for which no path to a stable product was found, and the other five were off by 0.8 eV on average (about 80%). These checks, and any counts of repeated searches, are from calculations in our DFT code, another code. The quickest 26 of 28 steps that were searched afresh in both codes had the same sort of outcome, though in one a search found only a part of the path. Their r²SCAN+rVV10 barriers and other energies differed by a mean 0.018 eV (under 2%), and by at most 0.05 eV but for two reaction energies (0.13 and 0.28 eV), whose searches probably found different products. The other 2 weren't compared.", "In a random 44 steps with a whole barrier, a harder search from another seed moved that by a mean 0.04 eV (3%), and lowered no highest saddle by over 0.05 eV, but in two it found only a barrier 0.3 or 0.5 eV (5 or 48%) higher. Of eight with a partial or stray path, it lowered one by 1.05 eV (75% of those barriers' mean). Of 11 with no barrier, it gave a saddle in one. ", "Energies are electronic ones, extrapolated to no smearing, with no zero-point, thermal or entropy terms and no spin–orbit coupling. They hold for this slab and coverage, and the slab's size wasn't varied for this case.", "So the lack of a path doesn't show that this step is hard."], "doubts": ["Semilocal DFT spreads an unpaired electron too widely, which usually lowers a radical's barriers, and can remove them."], "reacting_bonds": {"mechanism_searched": "The radical binds to the reacting Si atom, and the bond parts. An attack on the bond's other atom is another step.", "where_the_product's_search_began": "directly", "bonds_to_form": ["Si49–H85"], "bonds_to_break": ["Si49–Si58"]}, "outcome": "No path for this step was found, so the barrier is unknown. The search ended thus: “Both ends fall with no barrier to a lower minimum between them.” The product is the lowest that a separate search with the potential found, relaxed by DFT.", "values": [{"quantity": "barrier", "definition": "No path was found.", "eV": null}, {"quantity": "reaction energy", "definition": "The energy of the surface after the step less that of the reactants apart. It's negative where the step releases energy.", "eV": {"r²SCAN+rVV10": -0.48, "HSE06-D3(BJ)": -0.35, "rev-vdW-DF2": -0.58, "RPBE": -0.3}, "agreement": "The slab's 3 methods with dispersion agree on the sign, and span 0.23 eV, or 48% of r²SCAN+rVV10's value. RPBE, without dispersion, has the same sign as r²SCAN+rVV10.", "zero_point_term_to_add_eV": {"r²SCAN+rVV10": 0.1}}], "states": {"about": "All of these are r²SCAN+rVV10's, unless a key names another method. An atom's number is its place in the cell, and a bonded neighbour is any atom within about 1.3 times the sum of the covalent radii, which at a saddle can be a mere contact. Energies count from the surface before the step, with any arriving gas far away. Stiff vibrations are the harmonic ones above 1300 cm⁻¹, of the atoms around the reacting bonds alone. An atom's moment is that within its Voronoi cell. A slab's gap and edges are those of the whole thin slab at its k-points, surface states and underside included, so they aren't the material's own. Those points omit Γ, so they can overstate even the slab's gap, and serve only to compare states. The dipole is the whole cell's, and is positive where its positive end is on top. Bader's charges are left out where their basins were doubtful, and on a slab with covalent bonds between like atoms, where their signs can mislead. Hirshfeld's are on another scale, and are usually several times smaller. ", "in_order": [{"state": "the surface before the step", "is": "a minimum", "lengths_Å": {"Si49–Si58": 2.34}, "stiff_vibrations_per_cm": [2144, 2145, 2147, 2151], "bonded_neighbours_Å": {"Si49": "H73 1.49, Si56 2.34, Si58 2.34, Si46 2.35", "Si58": "H82 1.49, Si51 2.34, Si49 2.34, Si40 2.35"}, "hirshfeld_charges_e": {"Si49": 0.07, "Si58": 0.07}, "gap_eV": {"r²SCAN+rVV10": 2.07, "HSE06-D3(BJ)": 2.51}, "band_edges_from_the_vacuum_eV": {"r²SCAN+rVV10": {"highest_filled": -5.31, "lowest_empty": -3.23}, "HSE06-D3(BJ)": {"highest_filled": -5.54, "lowest_empty": -3.03}}, "dipole_e_Å": 0.0}, {"state": "the arriving gas", "is": "an atom of H", "bonded_neighbours_Å": {"H85": "none"}, "hirshfeld_charges_e": {"H85": 0.0}, "moments_muB": {"molecule": 1.0, "H85": 1.0}}, {"state": "the surface after the step", "is": "a minimum", "energy_eV": -0.48, "lengths_Å": {"Si49–H85": 1.67, "Si49–Si58": 3.27}, "stiff_vibrations_per_cm": [2145, 2145, 2172, 2174], "bonded_neighbours_Å": {"Si49": "H73 1.49, H85 1.67, Si56 2.31, Si46 2.32", "Si58": "H82 1.49, H85 1.67, Si51 2.31, Si40 2.32", "H85": "Si49 1.67, Si58 1.67"}, "hirshfeld_charges_e": {"Si49": 0.12, "Si58": 0.12, "H85": -0.08}, "moments_muB": {"cell": 1.0, "Si49": 0.23, "Si58": 0.23, "H85": 0.13}, "gap_eV": {"r²SCAN+rVV10": 0.61, "HSE06-D3(BJ)": 0.88}, "band_edges_from_the_vacuum_eV": {"r²SCAN+rVV10": {"highest_filled": -3.96, "lowest_empty": -3.35}, "HSE06-D3(BJ)": {"highest_filled": -4.04, "lowest_empty": -3.16}}, "dipole_e_Å": 0.03, "other_bonds_since_the_reactants": "Si58–H85 formed"}]}, "structures": {"about": "Positions in Å of the reacting groups and the atoms that hold them, with the vacuum along +z. The minima and saddles are r²SCAN+rVV10's. The slab is periodic in its plane, so two bonded atoms may be printed a cell apart.", "the surface before the step": "Si40 7.69 6.79 12.96; Si46 5.77 2.72 12.96; Si49 5.77 4.09 14.87; Si51 9.61 4.09 14.87; Si56 3.84 5.43 14.87; Si58 7.69 5.43 14.87; H73 5.77 3.21 16.08; H82 7.69 6.30 16.08", "the surface after the step": "Si40 7.71 6.84 12.95; Si46 5.74 2.67 12.95; Si49 5.40 3.79 14.95; Si51 9.67 4.08 14.87; Si56 3.79 5.43 14.87; Si58 8.04 5.72 14.94; H73 5.20 2.86 16.09; H82 8.24 6.65 16.09; H85 6.73 4.75 15.29"}, "run_times": ["search for the step's paths with the learned potential PET-MAD and D3(BJ), 2 runs (85 atoms): 257 to 1,421 s each on 16 vCPUs (AMD EPYC).", "starts for a second search with the learned potential PET-MAD and D3(BJ), 2 runs (85 atoms): 74 to 229 s each on 8 vCPUs (AMD EPYC, Intel Xeon).", "searches for saddles and their ends with a learned potential, and not DFT, 2 runs (85 atoms): 15 to 174 s each on one shared H100.", "search for the lowest product with the learned potential PET-MAD and D3(BJ) (85 atoms): 154 s on 16 vCPUs (AMD EPYC).", "single points on a second search's paths with the learned potential PET-MAD and D3(BJ) (85 atoms): 20 s on 4 vCPUs (Intel Xeon).", "single points of a molecule or a capped cluster in HSE06-D3(BJ), ωB97M-V, r²SCAN+rVV10, in a triple-zeta basis, in PySCF, 3 runs (1 to 24 atoms): 7 to 447 s each on 8 vCPUs (AMD EPYC, Intel Xeon).", "CCSD(T) of a molecule or a capped cluster in a triple-zeta basis, with MP2 in a quadruple-zeta one, in PySCF, 2 runs (23 to 24 atoms): 1,007 to 2,832 s each on 16 vCPUs (AMD EPYC, Intel Xeon).", "CCSD(T) of a molecule or a capped cluster in a triple-zeta basis, with MP2 in a quadruple-zeta one, in PySCF (1 atoms): 4 s on 8 vCPUs (AMD EPYC).", "search for open lines to the bond with the learned potential PET-MAD and D3(BJ) (85 atoms): 217 s on 16 vCPUs (AMD EPYC).", "search for an intact product with the learned potential PET-MAD and D3(BJ) (85 atoms): 275 s on 16 vCPUs (AMD EPYC)."]}